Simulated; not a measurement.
{"formula": "MnNi5Ge", "space_group": "P4/mmm", "property": "electric field gradients and quadrupole couplings", "method": {"name": "r²SCAN", "program": "our DFT code", "known_error": "In our tests on 74 crystals, none a known magnet or with a U, 83 quadrupole couplings lay typically 10% from the measured ones, but small ones can be far off, and in four salts with nearly degenerate d orbitals Fe's Mössbauer splittings were mostly 1.6 to 3 times too large."}, "notes": ["The gradients are for atoms at rest. Vzz is the tensor's principal value of largest size. A coupling is the size of eQVzz/h, for the isotope's tabulated quadrupole moment Q (Stone, IAEA, INDC(NDS)-0833, 2021). A site's number counts its element's sites in the structure's order.", "The gradients are those of the magnetic state, whose order, uneven filling of the orbitals or slight distortion can give a site a gradient or an asymmetry that the structure's symmetry forbids. Where it makes a site's atoms differ, the largest is given. An NQR line leaves out the hyperfine field of that order, which would split it.", "The remaining notes are on the crystal's structure and ground state.", "r²SCAN can give a metal moments that are too large, or that the real one lacks, and can choose the wrong order."], "caution": "Some of these results are doubtful; see the notes after them.", "structure": {"cell": {"a": 3.576, "c": 6.576}, "sites": [["Mn", "1a", 0, 0, 0], ["Ni", "1c", 0.5, 0.5, 0], ["Ni", "4i", 0, 0.5, 0.2685], ["Ge", "1d", 0.5, 0.5, 0.5]], "relaxed_in": "r²SCAN", "starting_structure": "a calculated one from the Alexandria database"}, "values": {"sites": {"Mn": {"Vzz_1e21_V_per_m2": -0.97, "asymmetry": 0.0, "Vzz_axis": "along c", "isotope": "55Mn", "quadrupole_coupling_size_MHz": 7.73, "highest_NQR_line_MHz": 2.32}, "Ni1": {"Vzz_1e21_V_per_m2": 1.37, "asymmetry": 0.0, "isotope": "61Ni", "quadrupole_coupling_size_MHz": 5.35, "highest_NQR_line_MHz": 2.68}, "Ni2": {"Vzz_1e21_V_per_m2": -1.17, "asymmetry": 0.78, "isotope": "61Ni", "quadrupole_coupling_size_MHz": 4.57, "highest_NQR_line_MHz": 2.51}, "Ge": {"Vzz_1e21_V_per_m2": -0.32, "asymmetry": 0.0, "isotope": "73Ge", "quadrupole_coupling_size_MHz": 1.54, "highest_NQR_line_MHz": 0.256}}}, "ground_state": {"method": "r²SCAN", "program": "our DFT code", "energy_above_hull_meV_per_atom": 115, "magnetic_order": "ferromagnetic"}, "notes_on_the_results": {"notes": ["By Löwdin's projections, Mn's d orbitals hold 5.67 electrons, and dxy + dx²−y² − (dxz + dyz)/2 − dz² is −0.03, with z along the axis of Vzz. These counts move charge from anions to cations, so they compare only between sites with like neighbours, and to about 0.03 electron. A positive imbalance makes Vzz more positive, but uneven p orbitals, which aren't counted, often outweigh it.", "The gradient at Ni1 and Ni2 is less sure than the known error says. In our repeats of gradients over 0.3 × 10²¹ V/m² that passed our other checks, our DFT code's and VASP's sizes differed by over a quarter at 17 of 48 sites of Ni and 12 of 44 of Ir, against 4% of all others.", "At Ni1, Ni2 and Ge, a coarser mesh of k-points may change the gradient by up to a quarter, or by 0.04 × 10²¹ V/m² where it is small."]}, "run_times": {"this_property": ["Our DFT code, r²SCAN single point with electric field gradients, 2 runs (7 atoms, spin-polarised): 55 s (2,250 k-points) and 1.8 min (4,608 k-points) on 16 vCPUs (Intel Xeon).", "Our DFT code, r²SCAN single point (7 atoms, 1,024 k-points, spin-polarised): 2.3 min on 4 vCPUs (Intel Xeon).", "Together these used 53 vCPU-minutes."]}}